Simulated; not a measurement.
{"material": "amorphous SiO₂/largely crystalline HfO₂ with an oxide layer of 50% Dy and 50% In, at 3.6×10¹⁴ cations/cm²", "family": "thinner and thicker dipole layers between amorphous silica and largely crystalline hafnia", "design": {"dopant": "Dy", "codopant": "In", "share": 50, "cations": 4}, "added_cations_1e14_per_cm2": {"Dy": 1.81, "In": 1.81}, "method": "Learned potentials made this structure. NEP89 quenched the two films, and PET-MAD relaxed them, and then, with every mass set to 25 u, melted the middle of the stack at 5000 K, held it at 3200 K for 4.5 ps, cooled it to 1400 K in 9 ps and then to 100 K, and relaxed it. r²SCAN in our DFT code at 500 eV (PAW, Γ point, dipole correction) then relaxed it for up to 12 steps, towards 0.12 eV/Å. Atoms tagged 0 stayed where the potentials put them, and those tagged 2 moved as one body. The undoped stacks' and crystalline oxides' values were calculated beforehand in our DFT code, with the same PAW files. A threshold shift is the vacuum step of a blank, which is the same stack with a layer of HfO₂, less this stack's. The learned potential is poor for open 4f shells, so it melted Y in place of Dy, and only the DFT relaxation tells the two apart. There Dy is trivalent, with its 4f electrons held in the core, so their levels are left out of the gap. The blank's layer has as many cations as this one. What HSE06 adds to the blank is taken from a blank with eight. No cell was tested for whether bonds still join the silica to the hafnia.", "check_against_measurements": "At this dose the method failed its check. With La, Al and Y, mean shifts from the blank were 0.165 V off, where predicting no shift gives 0.166, though the three came out in the measured order. From the stack with no layer, which wasn't the check's zero, they were 0.05 V off. The measured values were interpolated or scaled from other doses, and the other elements and quantities are unchecked at this one. Measured with Dy alone, in other stacks: about −0.25 V from a 1 nm cap, of which an unknown share reached the interface (Van Elshocht et al., Journal of Vacuum Science and Technology B 27, 209, 2009). No measured shift was compared for In.", "limits": "There is no silicon channel, gate metal or fixed charge, and the layer was put at the interface by hand. The potentials have no explicit long-range electrostatics. PET-MAD's energies favour large dipoles more than r²SCAN's do, so it probably exaggerates differences between layers. The slab's free faces can set its gap. The melt's height is fixed by an assumed volume for each oxide, which the added thickness mostly repeats.", "note": "This is one small glass. Its step scatters from glass to glass by 0.6 to 1.2 V, depending on the layer, so only the mean of many is a prediction. A state's shares are as our DFT code divides it among the atoms, and another division would give other shares.", "caution": "Some of these results are doubtful; see the notes after them.", "zero_of_the_shifts": "The blank only adds HfO₂ to HfO₂, which should shift nothing, yet its vacuum step lies 0.21 ± 0.05 V from that of the stack with no layer, for an unknown cause. So the zero of these shifts is unsure by about that much, and those from the blank were mostly more negative than the measured ones. This layer's mean shift is negative from the blank and positive from the stack with no layer, so the calculation doesn't show which way it moves a threshold.", "threshold_shift_of_all_cells_V": {"mean": -0.118, "standard_error": 0.064, "cells": 128, "mean_from_the_stack_with_no_layer": 0.095}, "r2SCAN": {"vacuum_step_hafnia_less_silica_eV": -1.75, "slab_gap_eV": 4.117, "highest_filled_state_shares": {"O": 0.95, "Si": 0.01, "Hf": 0.04, "Dy": 0.0, "In": 0.0}, "lowest_empty_state_shares": {"O": 0.54, "Si": 0.03, "Hf": 0.14, "Dy": 0.02, "In": 0.27}, "threshold_shift_V": -0.17, "largest_force_left_eV_per_angstrom": 0.062, "dopants": {"Dy": {"effective_coordination_number": 5.62, "oxygen_bond_angstrom": 2.25, "share_of_its_oxygens_on_Si": 0.42, "share_of_its_oxygens_on_Hf": 0.67}, "In": {"effective_coordination_number": 4.45, "oxygen_bond_angstrom": 2.127, "share_of_its_oxygens_on_Si": 0.56, "share_of_its_oxygens_on_Hf": 0.44}}, "Si_O_Si_bridges": 42, "oxygens_on_one_Si": 12, "O_O_bonds": 0}, "structure_from_the_learned_potentials": {"cell_angstrom": [10.5, 10.5, 28.0], "elements": "O O O O O O O O Si O Si O O O Si O Si O O Si O Si O O Si Si Si O O O Si O O O Si O Si O O O Si O O O O O O O O Si Si Si Si O Si O O O O Si O O Si O Si O Si O O O Si Si Hf O O Hf Hf O O O O Hf O O O O O Hf O Hf O O O O Hf O O Hf O Hf O Hf O O O O O O Hf O O O O Hf Hf Hf O Hf O O Hf O O O Hf O Hf O O O Hf Hf O O Hf O Hf O O O Hf O Hf O O Dy In O Dy O O O O In", "tags": "0010101011011011001010000001111001010101011010001010001011110011101010112121222212122121111211212112121222112222121121221121221221221121111212111111111111", "positions_angstrom": [[5.346, 7.885, 5.707], [6.791, 5.822, 6.107], [6.425, 9.577, 12.826], [0.037, 2.566, 6.923], [6.217, 5.605, 12.28], [3.437, 4.273, 8.342], [8.381, 4.215, 12.147], [1.665, 0.792, 5.954], [5.157, 10.379, 13.523], [6.025, 0.705, 10.224], [1.586, 2.216, 6.717], [7.112, 4.824, 9.935], [1.777, 8.648, 11.671], [2.336, 8.826, 7.453], [7.143, 10.234, 9.592], [1.865, 3.252, 10.423], [7.77, 0.373, 6.555], [4.191, 5.452, 6.083], [6.046, 3.038, 11.663], [1.474, 7.513, 7.929], [4.624, 0.994, 12.416], [8.383, 5.905, 6.377], [7.542, 0.557, 8.151], [5.347, 9.317, 7.903], [9.937, 8.491, 6.167], [5.214, 8.133, 9.018], [2.143, 9.734, 6.092], [0.547, 4.733, 12.235], [2.096, 8.728, 16.658], [4.024, 8.303, 10.064], [0.29, 2.454, 14.427], [5.153, 6.782, 8.102], [8.458, 3.424, 8.242], [2.041, 6.752, 13.911], [2.932, 2.97, 9.156], [2.897, 4.177, 12.793], [5.375, 6.476, 6.505], [6.599, 7.05, 14.592], [8.534, 5.994, 8.002], [3.159, 6.392, 11.531], [9.028, 3.075, 6.744], [7.746, 1.26, 12.899], [9.744, 5.038, 10.099], [8.937, 9.77, 6.256], [9.414, 6.716, 12.234], [9.098, 7.178, 5.63], [3.725, 9.862, 5.651], [1.899, 6.135, 7.15], [8.276, 10.201, 10.802], [8.52, 4.809, 9.112], [5.984, 5.761, 13.868], [2.922, 4.879, 6.911], [5.168, 9.394, 6.274], [10.449, 7.977, 7.621], [7.877, 10.242, 12.395], [0.84, 8.941, 5.388], [6.654, 8.637, 9.679], [0.964, 2.303, 12.91], [8.95, 9.402, 13.311], [3.033, 5.789, 13.019], [6.382, 10.398, 5.841], [2.355, 1.893, 8.103], [2.644, 7.719, 10.728], [4.148, 2.339, 10.01], [5.189, 1.757, 11.088], [8.192, 1.866, 6.047], [1.6, 3.521, 12.022], [2.261, 3.598, 6.119], [1.721, 7.223, 9.479], [8.988, 4.465, 5.892], [9.62, 5.233, 11.719], [6.903, 4.392, 11.468], [4.053, 2.412, 22.187], [9.447, 7.687, 18.664], [2.764, 4.165, 22.557], [8.263, 6.02, 18.531], [1.387, 4.164, 21.087], [0.265, 9.414, 20.791], [8.045, 5.907, 20.597], [8.04, 9.409, 20.596], [5.817, 0.772, 14.807], [4.05, 9.412, 22.188], [4.242, 4.343, 18.553], [5.518, 5.913, 20.79], [5.204, 7.662, 22.608], [4.162, 0.62, 18.562], [2.791, 9.412, 20.605], [7.317, 2.42, 14.423], [9.812, 2.774, 17.501], [3.055, 6.02, 18.485], [7.004, 6.129, 17.038], [8.009, 7.661, 22.549], [7.277, 9.16, 16.718], [1.701, 4.26, 18.949], [1.387, 7.665, 21.089], [1.656, 7.672, 18.963], [2.759, 0.662, 22.559], [3.037, 9.363, 18.429], [7.205, 4.125, 18.812], [4.055, 5.912, 22.185], [9.357, 0.723, 18.808], [6.638, 4.163, 21.082], [4.052, 9.343, 14.01], [10.45, 7.665, 22.612], [5.206, 4.162, 22.61], [2.761, 7.665, 22.561], [0.94, 3.776, 15.112], [1.867, 2.386, 17.182], [9.298, 9.412, 22.18], [2.795, 5.916, 20.604], [0.268, 2.414, 20.791], [5.514, 9.414, 20.792], [7.184, 2.221, 16.552], [9.3, 2.413, 22.181], [5.579, 0.682, 16.983], [0.356, 0.925, 17.32], [5.201, 0.663, 22.612], [3.272, 2.499, 18.507], [8.008, 0.665, 22.545], [10.448, 0.663, 22.609], [0.376, 7.577, 17.133], [9.801, 5.554, 17.4], [8.011, 4.165, 22.558], [4.619, 9.349, 16.821], [6.631, 0.664, 21.08], [8.042, 2.421, 20.597], [8.454, 9.438, 18.46], [0.27, 5.915, 20.796], [10.452, 4.161, 22.611], [1.618, 0.407, 18.865], [1.385, 0.664, 21.087], [9.3, 5.911, 22.183], [6.832, 0.628, 18.708], [4.388, 6.364, 16.664], [6.634, 7.664, 21.079], [4.261, 7.711, 18.827], [5.737, 7.726, 17.381], [10.046, 7.592, 15.267], [4.605, 2.408, 16.89], [2.793, 2.41, 20.605], [0.766, 4.194, 17.021], [5.515, 2.414, 20.792], [8.117, 2.294, 18.429], [10.044, 9.54, 17.132], [6.958, 7.755, 19.0], [0.306, 8.036, 13.105], [8.151, 8.322, 14.934], [4.365, 6.014, 13.967], [5.697, 4.337, 16.899], [0.443, 1.094, 15.297], [9.181, 2.794, 14.5], [1.791, 5.988, 16.897], [6.341, 4.298, 14.603], [3.386, 7.82, 15.218]]}, "structure_after_r2SCAN": {"cell_angstrom": [10.5, 10.5, 28.0], "elements": "O O O O O O O O Si O Si O O O Si O Si O O Si O Si O O Si Si Si O O O Si O O O Si O Si O O O Si O O O O O O O O Si Si Si Si O Si O O O O Si O O Si O Si O Si O O O Si Si Hf O O Hf Hf O O O O Hf O O O O O Hf O Hf O O O O Hf O O Hf O Hf O Hf O O O O O O Hf O O O O Hf Hf Hf O Hf O O Hf O O O Hf O Hf O O O Hf Hf O O Hf O Hf O O O Hf O Hf O O Dy In O Dy O O O O In", "tags": "0010101011011011001010000001111001010101011010001010001011110011101010112121222212122121111211212112121222112222121121221121221221221121111212111111111111", "positions_angstrom": [[5.346, 7.885, 5.707], [6.791, 5.822, 6.107], [6.597, 9.595, 12.694], [0.037, 2.566, 6.923], [6.277, 5.69, 12.182], [3.437, 4.273, 8.342], [8.354, 4.183, 12.158], [1.665, 0.792, 5.954], [5.336, 10.372, 13.422], [6.099, 0.738, 10.215], [1.586, 2.216, 6.717], [7.1, 4.798, 9.901], [1.869, 8.673, 11.639], [2.336, 8.826, 7.453], [7.166, 10.222, 9.558], [1.836, 3.294, 10.34], [7.77, 0.373, 6.555], [4.191, 5.452, 6.083], [6.039, 3.06, 11.68], [1.474, 7.513, 7.929], [4.691, 0.97, 12.376], [8.383, 5.905, 6.377], [7.542, 0.557, 8.151], [5.347, 9.317, 7.903], [9.937, 8.491, 6.167], [5.214, 8.133, 9.018], [2.143, 9.734, 6.092], [0.546, 4.666, 12.232], [2.435, 8.747, 16.469], [4.033, 8.341, 10.046], [0.479, 2.398, 14.272], [5.153, 6.782, 8.102], [8.458, 3.424, 8.242], [2.137, 6.73, 13.809], [2.932, 2.97, 9.156], [2.952, 4.154, 12.674], [5.375, 6.476, 6.505], [6.618, 7.141, 14.49], [8.534, 5.994, 8.002], [3.215, 6.369, 11.439], [9.028, 3.075, 6.744], [7.932, 1.292, 12.698], [9.712, 5.052, 10.133], [8.937, 9.77, 6.256], [9.433, 6.668, 12.319], [9.098, 7.178, 5.63], [3.725, 9.862, 5.651], [1.899, 6.135, 7.15], [8.386, 10.172, 10.664], [8.52, 4.809, 9.112], [6.07, 5.805, 13.775], [2.922, 4.879, 6.911], [5.168, 9.394, 6.274], [10.449, 7.977, 7.621], [8.041, 10.254, 12.256], [0.84, 8.941, 5.388], [6.653, 8.635, 9.678], [1.084, 2.21, 12.745], [9.12, 9.431, 13.176], [3.099, 5.752, 12.918], [6.382, 10.398, 5.841], [2.355, 1.893, 8.103], [2.682, 7.717, 10.687], [4.144, 2.339, 10.02], [5.219, 1.761, 11.061], [8.192, 1.866, 6.047], [1.636, 3.504, 11.938], [2.261, 3.598, 6.119], [1.718, 7.222, 9.476], [8.988, 4.465, 5.892], [9.618, 5.197, 11.757], [6.895, 4.404, 11.433], [4.477, 2.424, 21.958], [9.814, 7.699, 18.469], [3.188, 4.177, 22.328], [8.64, 6.04, 18.302], [1.812, 4.176, 20.858], [0.689, 9.426, 20.562], [8.469, 5.919, 20.367], [8.464, 9.421, 20.367], [6.063, 0.791, 14.643], [4.474, 9.424, 21.959], [4.619, 4.337, 18.388], [5.942, 5.925, 20.56], [5.628, 7.674, 22.379], [4.554, 0.633, 18.371], [3.216, 9.424, 20.375], [7.522, 2.475, 14.195], [10.181, 2.81, 17.296], [3.438, 6.015, 18.262], [7.41, 6.157, 16.791], [8.434, 7.673, 22.32], [7.616, 9.205, 16.514], [2.086, 4.266, 18.711], [1.811, 7.677, 20.86], [2.044, 7.669, 18.746], [3.183, 0.674, 22.33], [3.428, 9.371, 18.215], [7.588, 4.148, 18.594], [4.479, 5.924, 21.956], [9.728, 0.754, 18.594], [7.063, 4.176, 20.853], [4.27, 9.307, 13.916], [10.874, 7.677, 22.383], [5.63, 4.175, 22.38], [3.186, 7.677, 22.331], [1.165, 3.73, 14.894], [2.232, 2.4, 16.928], [9.722, 9.424, 21.951], [3.219, 5.928, 20.374], [0.692, 2.427, 20.562], [5.938, 9.426, 20.563], [7.502, 2.26, 16.347], [9.724, 2.425, 21.952], [5.934, 0.698, 16.801], [0.724, 0.949, 17.143], [5.625, 0.676, 22.382], [3.628, 2.498, 18.275], [8.432, 0.677, 22.316], [10.872, 0.675, 22.38], [0.714, 7.586, 16.951], [10.2, 5.572, 17.219], [8.435, 4.178, 22.329], [4.975, 9.364, 16.647], [7.055, 0.676, 20.85], [8.466, 2.433, 20.368], [8.828, 9.458, 18.239], [0.695, 5.927, 20.567], [10.877, 4.174, 22.382], [2.034, 0.455, 18.658], [1.809, 0.676, 20.858], [9.724, 5.923, 21.954], [7.224, 0.644, 18.504], [4.759, 6.313, 16.51], [7.058, 7.676, 20.85], [4.64, 7.715, 18.613], [6.094, 7.73, 17.154], [10.215, 7.612, 15.166], [4.952, 2.426, 16.694], [3.217, 2.422, 20.376], [1.137, 4.211, 16.786], [5.94, 2.426, 20.562], [8.491, 2.312, 18.201], [10.449, 9.551, 16.993], [7.332, 7.77, 18.765], [0.419, 8.026, 13.034], [8.314, 8.263, 14.727], [4.439, 5.96, 13.873], [6.079, 4.331, 16.765], [0.672, 1.049, 15.132], [9.387, 2.766, 14.344], [2.172, 6.006, 16.649], [6.524, 4.368, 14.471], [3.623, 7.744, 15.058]]}, "notes_on_the_results": {"known_limit": "Where our DFT code holds a lanthanide's 4f shell in the core, it uses pslibrary's PAW files with an added f projector. That projector was set by agreement with VASP, so a repeat in VASP isn't wholly independent. "}, "run_times": ["melt and quench of 2 cells with the learned potential PET-MAD, 64 runs (154 atoms): 1,740 to 5,097 s each on 4 vCPUs (AMD EPYC, Intel Xeon).", "r²SCAN relaxation in our DFT code, 128 runs (154 atoms): 79 to 1,364 s each on 16 vCPUs (AMD EPYC, Intel Xeon).", "HSE06 single point in our DFT code, 4 runs (154 atoms): 399 to 471 s each on 16 vCPUs (AMD EPYC)."]}